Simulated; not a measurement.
{"material": "ZrO2 with Y on 6.25% of the cation sites and Nb on 6.25% of the cation sites, as a (001) film at +2% biaxial strain", "wanted": "its permittivity, stiffness and piezoelectric constants", "series": ["Fluorite oxides with 2 Y on cation sites and 2 Nb on cation sites, in a cell of 32 formula units, as a (001) film at +2% strain: the host changes", "ZrO2 with 2 Y on cation sites and 2 Nb on cation sites, in a cell of 32 formula units, as a (001) film: the strain changes", "ZrO2 with 2 X on cation sites and 2 Nb on cation sites, in a cell of 32 formula units, as a (001) film at +2% strain: the element X changes"], "method": "Plane-wave PAW DFT in our DFT code, at 0 K, in a neutral periodic cell of 32 formula units, Zr28Y2Nb2O64, with a smooth cutoff centred at 570 eV (510 in HSE06). Structures were searched with the learned potential PET-MAD, and relaxed on the forces of r²SCAN+rVV10. The cations are in one fixed quasi-random arrangement. The search for the tetragonal phase leans against forms in which Hf and Zr lose their eighth bond, so such a form can lie lower. The film is a bulk cell with no surfaces, whose plane is held at this strain from the same composition's stress-free polar phase (positive is tensile). It can stretch and shear out of that plane. The other phases are clamped to that plane, each in the lowest of the orientations that fit it best. One that wasn't found may last in an orientation that fits less well. Values in r²SCAN, PBEsol and LDA are each relaxed again in that functional, on its own lattice. Gaps are between the last filled and the first empty level on four k-points that include Γ, after a search for lower electronic states, and HSE06's are on the r²SCAN+rVV10 structures. Optical permittivities and Born charges are by perturbation theory, on k-points that our DFT code refines. The ions' harmonic response, the stiffness and the Berry phases are by finite differences on the k-point (¼, ¼, ¼).", "definitions": "Permittivities are relative and at fixed strain, stiffnesses are at fixed field, and piezoelectric constants are the proper ones. All are those of one domain, with no part from moving walls, hopping defects or a change of phase. Axes 1, 2 and 3 are x, y and z, which lie along or near each cell's a, b and c. In the polar phase a is the long axis, and c points along the polarisation as counted from the fluorite structure. The tetragonal phase has a cell like the fluorite's, and its fourfold axis is that of its largest shift, which is usually a. d33f is along the normal of the film, with the plane across it clamped. A mean is a third of the trace. Stiffnesses are the slopes of the stress in the strained state, and C13 is that of σ3. The effective polar frequency is that at which one vibration with all the Born charges' strength would give the ions' part of the permittivity. The shifts are means along axis 3, for a field or a strain along it, and linearity is tested only there. Coordinations are Hoppe's effective ones.", "known_errors": ["Mean errors of r²SCAN+rVV10 against measurements at room temperature, with marks that were set beforehand: monoclinic and polar fluorites' static permittivity, 17% on 4 values (mark 25%); bulk yttria-stabilised zirconia's static permittivity, 21% on 4 values (mark 20%) and 44% on 1 change with doping, which misses; doped tetragonal and cubic films' static permittivity, 41% on 6 values (mark 25%), which misses; yttria-stabilised zirconia's optical permittivity, 9% on 1 value (mark 10%).", "For HfO2 and its alloys alone, the sizes were off by these amounts: static permittivity −31 to +145% (8 values).", "For ZrO2 and its alloys alone, the sizes were off by these amounts: static permittivity −11 to +27% (6 values); optical permittivity +9% (1 value).", "Laboratories differ by up to about half on these permittivities. Stiffnesses, piezoelectric constants, strained films and uncompensated vacancies weren't checked against measurements.", "Against denser k-meshes, in one or two doped cells, the semilocal permittivities, stiffnesses and e33 moved by 0.2% at most, and the shears' e by under 2%, but the one k-point splits tetragonal HfO2's two equal principal values by up to 6%.", "In 16 polar cells VASP, along our DFT code's patterns of shifts, differed on average by 2.9% in the ions' part of ε33, 3.7% in e33 and 0.6% in C33.", "In 3 doped hafnias, the standard deviation between two or three quasi-random arrangements was 0 to 2% in the monoclinic phase's mean static permittivity, 1 to 5% in the polar one's, 18 to 39% in the tetragonal one's and 7 to 43% in e33.", "In 5 doped zirconias, the standard deviation between two or three quasi-random arrangements was 0 to 1% in the monoclinic phase's mean static permittivity, 1 to 10% in the polar one's, 2 to 7% in the tetragonal one's and 3 to 32% in e33."], "doubts": ["Some of these results are doubtful; see the notes after them."], "phases": {"polar orthorhombic (Pca2₁)": {"mean_static_permittivity": {"r²SCAN+rVV10": 28.8, "r²SCAN": 30.4, "PBEsol": 30.3, "LDA": 27.7}, "static_permittivity_normal_to_the_film": {"r²SCAN+rVV10": 30.7, "r²SCAN": 33.0, "PBEsol": 31.3, "LDA": 28.2}, "static_permittivity_11_22_33": {"r²SCAN+rVV10": [22.7, 33.1, 30.7], "r²SCAN": [22.6, 35.5, 33.0], "PBEsol": [24.3, 35.4, 31.3], "LDA": [23.3, 31.6, 28.2]}, "mean_optical_permittivity": {"r²SCAN+rVV10": 5.07, "r²SCAN": 5.03, "PBEsol": 5.54, "LDA": 5.54}, "e33_C_per_m2": {"r²SCAN+rVV10": -2.46, "r²SCAN": -2.49, "PBEsol": -2.31, "LDA": -2.42}, "e31_C_per_m2": {"r²SCAN+rVV10": -3.46, "r²SCAN": -4.23, "PBEsol": -3.25, "LDA": -2.43}, "e32_C_per_m2": {"r²SCAN+rVV10": -2.43, "r²SCAN": -2.69, "PBEsol": -2.28, "LDA": -2.01}, "e15_C_per_m2": {"r²SCAN+rVV10": -0.6, "r²SCAN": -0.73, "PBEsol": -0.61, "LDA": -0.46}, "e24_C_per_m2": {"r²SCAN+rVV10": 0.6, "r²SCAN": 0.51, "PBEsol": 0.64, "LDA": 0.66}, "d33f_pm_per_V": {"r²SCAN+rVV10": -7.45, "r²SCAN": -8.03, "PBEsol": -7.23, "LDA": -7.37}, "C11_C22_C33_GPa": {"r²SCAN+rVV10": [218, 344, 333], "r²SCAN": [154, 330, 333], "PBEsol": [221, 334, 323], "LDA": [292, 360, 329]}, "C23_C13_C12_GPa": {"r²SCAN+rVV10": [100, 58, 58], "r²SCAN": [95, 36, 28], "PBEsol": [101, 63, 63], "LDA": [111, 89, 98]}, "C44_C55_C66_GPa": {"r²SCAN+rVV10": [79, 63, 94], "r²SCAN": [75, 45, 84], "PBEsol": [74, 60, 91], "LDA": [81, 76, 105]}, "gap_eV": {"r²SCAN+rVV10": 3.62, "r²SCAN": 3.66, "PBEsol": 3.19, "LDA": 3.17, "HSE06": 4.71}, "lattice_constants_A": {"r²SCAN+rVV10": [5.381, 5.17, 5.036], "r²SCAN": [5.398, 5.182, 5.056], "PBEsol": [5.367, 5.16, 5.021], "LDA": [5.321, 5.124, 4.973]}, "what_explains_them_in_r²SCAN+rVV10": {"angles_deg": [89.8, 90.0, 90.0], "volume_per_cation_site_A3": 35.03, "density_g_per_cm3": 5.839, "by_element": {"Y": {"coordination": 6.7, "bond_A": 2.282, "bader_charge_e": 2.26, "mean_born_charge_e": 4.03, "shift_against_O_pm_per_MV_per_cm": 1.11, "shift_against_O_pm_per_percent_of_strain": -2.1}, "Zr": {"coordination": 6.5, "bond_A": 2.154, "bader_charge_e": 2.69, "mean_born_charge_e": 5.38, "shift_against_O_pm_per_MV_per_cm": 1.09, "shift_against_O_pm_per_percent_of_strain": -1.61}, "Nb": {"coordination": 5.9, "bond_A": 2.03, "bader_charge_e": 2.87, "mean_born_charge_e": 6.22, "shift_against_O_pm_per_MV_per_cm": 1.16, "shift_against_O_pm_per_percent_of_strain": -1.74}, "O": {"coordination": 3.2, "bond_A": 2.149, "bader_charge_e": -1.34, "mean_born_charge_e": -2.68}}, "mean_stress_in_the_plane_GPa": 7.5, "anions'_mean_polar_shift_A": 0.255, "effective_polar_frequency_per_cm": 277, "ions'_part_of_the_permittivity_33": {"linear": 25.7, "between fields of ±1 MV/cm": 25.8}, "with_the_ions_clamped": {"e33_C_per_m2": 0.61, "C33_GPa": 405}, "ions'_part_of_e33_C_per_m2": {"linear": -3.07, "between strains of ±0.5%": -3.07}}}, "tetragonal (P4₂/nmc)": {"not_found": "It relaxed to a structure nearer to the monoclinic phase. It ended 0.08 Å rms from the pure monoclinic phase, with 0 atoms over 0.7 Å from its sites, and 10% of the way to the tetragonal phase."}, "monoclinic (P2₁/c)": {"orientation": "It has its long axis (when stress-free) in the film's plane and its twofold axis in the film's plane.", "mean_static_permittivity": {"r²SCAN+rVV10": 20.4, "r²SCAN": 20.9, "PBEsol": 21.3, "LDA": 20.0}, "static_permittivity_normal_to_the_film": {"r²SCAN+rVV10": 23.3, "r²SCAN": 23.8, "PBEsol": 24.3, "LDA": 22.8}, "static_permittivity's_principal_values": {"r²SCAN+rVV10": [16.8, 21.0, 23.4], "r²SCAN": [17.2, 21.5, 24.0], "PBEsol": [17.6, 21.7, 24.4], "LDA": [16.6, 20.4, 22.9]}, "mean_optical_permittivity": {"r²SCAN+rVV10": 4.9, "r²SCAN": 4.87, "PBEsol": 5.33, "LDA": 5.32}, "gap_eV": {"r²SCAN+rVV10": 3.49, "r²SCAN": 3.51, "PBEsol": 3.06, "LDA": 3.06, "HSE06": 4.55}, "lattice_constants_A": {"r²SCAN+rVV10": [5.381, 5.17, 5.159], "r²SCAN": [5.398, 5.182, 5.171], "PBEsol": [5.367, 5.16, 5.151], "LDA": [5.321, 5.124, 5.114]}, "what_explains_them_in_r²SCAN+rVV10": {"angles_deg": [90.3, 99.4, 90.0], "volume_per_cation_site_A3": 35.4, "density_g_per_cm3": 5.778, "by_element": {"Y": {"coordination": 6.7, "bond_A": 2.252, "bader_charge_e": 2.24, "mean_born_charge_e": 4.0, "shift_against_O_pm_per_MV_per_cm": 0.58}, "Zr": {"coordination": 6.6, "bond_A": 2.139, "bader_charge_e": 2.68, "mean_born_charge_e": 5.32, "shift_against_O_pm_per_MV_per_cm": 0.69}, "Nb": {"coordination": 6.3, "bond_A": 2.037, "bader_charge_e": 2.88, "mean_born_charge_e": 6.29, "shift_against_O_pm_per_MV_per_cm": 0.8}, "O": {"coordination": 3.4, "bond_A": 2.139, "bader_charge_e": -1.33, "mean_born_charge_e": -2.65}}, "mean_stress_in_the_plane_GPa": 0.0, "effective_polar_frequency_per_cm": 342, "ions'_part_of_the_permittivity_33": {"linear": 18.3, "between fields of ±1 MV/cm": 18.3}}}}, "changes": {"from": "ZrO2 with Y on 6.25% of the cation sites and Nb on 6.25% of the cation sites, as a (001) film at 0% biaxial strain", "the polar phase's static permittivity normal to the film": {"r²SCAN+rVV10": 2.7, "r²SCAN": 3.8, "PBEsol": 2.7, "LDA": 1.7, "methods_agree_on_the_sign": "yes"}, "the polar phase's e33, in C/m²": {"r²SCAN+rVV10": -0.72, "r²SCAN": -0.9, "PBEsol": -0.69, "LDA": -0.59, "methods_agree_on_the_sign": "yes"}, "the polar phase's d33 with its plane clamped, in pm/V": {"r²SCAN+rVV10": -2.64, "r²SCAN": -3.71, "PBEsol": -2.64, "LDA": -2.32, "methods_agree_on_the_sign": "yes"}}, "r²SCAN+rVV10_structure_of_the_polar_phase": {"cell_A": [[10.762, 0.0, 0.0], [0.0, 10.341, 0.0], [-0.005, 0.04, 10.072]], "fractional_positions": {"Y": "0.9876 0.9931 0.9987; 0.4869 0.4969 0.5003", "Zr": "0.9844 0.9921 0.4991; 0.0149 0.7559 0.7483; 0.0120 0.7571 0.2501; 0.9867 0.4932 0.9984; 0.9865 0.4917 0.5002; 0.0160 0.2552 0.7456; 0.0175 0.2578 0.2496; 0.7651 0.9932 0.7516; 0.7645 0.9929 0.2504; 0.7376 0.7599 0.0049; 0.7331 0.7608 0.5033; 0.7662 0.4940 0.2478; 0.7326 0.2569 0.0012; 0.7367 0.2555 0.4983; 0.4850 0.9916 0.0000; 0.4867 0.9943 0.5040; 0.5118 0.7579 0.7491; 0.5148 0.7589 0.2496; 0.4868 0.4931 0.0006; 0.5119 0.2563 0.7513; 0.2633 0.9895 0.7504; 0.2609 0.9922 0.2469; 0.2346 0.7541 0.9982; 0.2338 0.7575 0.4975; 0.2645 0.4900 0.7509; 0.2657 0.4944 0.2506; 0.2330 0.2555 0.0011; 0.2379 0.2578 0.5010", "Nb": "0.7658 0.4932 0.7496; 0.5149 0.2576 0.2517", "O": "0.8585 0.8523 0.8705; 0.8872 0.8591 0.6243; 0.8601 0.8614 0.3767; 0.8790 0.8507 0.1289; 0.9302 0.5867 0.8170; 0.8142 0.5902 0.5834; 0.9292 0.5946 0.3271; 0.8189 0.5919 0.0736; 0.8504 0.3671 0.8711; 0.8906 0.3600 0.6250; 0.8593 0.3618 0.3748; 0.8914 0.3603 0.1225; 0.9241 0.0993 0.8140; 0.8162 0.0925 0.5700; 0.9309 0.0950 0.3236; 0.8114 0.0973 0.0783; 0.6116 0.8816 0.8762; 0.6374 0.9007 0.6252; 0.6106 0.8911 0.3759; 0.6365 0.8943 0.1247; 0.6871 0.6393 0.8234; 0.5721 0.6726 0.5784; 0.6791 0.6517 0.3299; 0.5710 0.6572 0.0739; 0.6086 0.3897 0.8737; 0.6509 0.3918 0.6305; 0.6083 0.3772 0.3680; 0.6389 0.3900 0.1252; 0.6750 0.1508 0.8322; 0.5678 0.1614 0.5746; 0.6779 0.1567 0.3214; 0.5618 0.1614 0.0832; 0.3619 0.8588 0.8763; 0.3890 0.8616 0.6269; 0.3601 0.8689 0.3761; 0.3905 0.8592 0.1249; 0.4335 0.5931 0.8235; 0.3123 0.5996 0.5805; 0.4248 0.6014 0.3151; 0.3182 0.5888 0.0695; 0.3604 0.3607 0.8805; 0.3828 0.3524 0.6303; 0.3608 0.3554 0.3707; 0.3975 0.3552 0.1304; 0.4304 0.0923 0.8246; 0.3193 0.0917 0.5723; 0.4374 0.1068 0.3214; 0.3181 0.0899 0.0721; 0.1179 0.8825 0.8686; 0.1378 0.8901 0.6217; 0.1076 0.8909 0.3728; 0.1429 0.8834 0.1273; 0.1772 0.6489 0.8268; 0.0639 0.6583 0.5714; 0.1789 0.6561 0.3243; 0.0652 0.6566 0.0730; 0.1075 0.3849 0.8752; 0.1386 0.3918 0.6243; 0.1115 0.3909 0.3755; 0.1428 0.3956 0.1241; 0.1795 0.1520 0.8263; 0.0695 0.1567 0.5723; 0.1839 0.1549 0.3254; 0.0741 0.1656 0.0808"}}, "notes_on_the_results": {"doubts": ["The polar phase's softest strain has a modulus of 59 GPa in r²SCAN+rVV10, 41 GPa in r²SCAN, 56 GPa in PBEsol and 71 GPa in LDA, so the constants d that involve it are uncertain."]}, "run_times": ["one phase's search with PET-MAD, and its r²SCAN+rVV10 relaxations in our DFT code, 3 runs (96 atoms): 204 to 312 s each on 4 vCPUs (AMD EPYC).", "one phase's search with PET-MAD, and its r²SCAN+rVV10 relaxations in our DFT code, 3 runs (96 atoms): 144 to 221 s each on 8 vCPUs (AMD EPYC).", "one phase's r²SCAN+rVV10 relaxations in our DFT code as a clamped film, with starts and steps from PET-MAD, 3 runs (96 atoms): 254 to 373 s each on 8 vCPUs (Intel Xeon).", "r²SCAN+rVV10 relaxations and responses to fields and strains, for 2 phases, in our DFT code (96 atoms): 2,158 s on 16 vCPUs (Intel Xeon).", "the phases relaxed again in r²SCAN, in our DFT code, with steps from PET-MAD (96 atoms): 404 s on 8 vCPUs (Intel Xeon).", "r²SCAN relaxations and responses to fields and strains, for 2 phases, in our DFT code (96 atoms): 1,977 s on 16 vCPUs (Intel Xeon).", "the phases relaxed again in PBEsol, in our DFT code, with steps from PET-MAD (96 atoms): 165 s on 8 vCPUs (Intel Xeon).", "PBEsol relaxations and responses to fields and strains, for 2 phases, in our DFT code (96 atoms): 2,161 s on 16 vCPUs (Intel Xeon).", "the phases relaxed again in LDA, in our DFT code, with steps from PET-MAD (96 atoms): 133 s on 8 vCPUs (AMD EPYC).", "LDA relaxations and responses to fields and strains, for 2 phases, in our DFT code (96 atoms): 893 s on 16 vCPUs (Intel Xeon).", "HSE06 single points in our DFT code, with a search for lower electronic states (96 atoms): 714 s on 16 vCPUs (Intel Xeon)."]}